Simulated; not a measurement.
{"formula": "KErSnCl6", "space_group": "P312", "property": "refractive index and optical absorption", "method": {"name": "r²SCAN+rVV10 by independent particles, moved to HSE06's gap, without excitons, local fields, phonons or spin–orbit coupling", "program": "our DFT code", "known_error": "We have no test with 4f electrons held in the core, and in our tests on 54 other crystals with direct gaps over 1.2 eV, it missed the refractive index measured below the gap by 3% on average."}, "notes": ["The 4f electrons of Er are held in the core, so every transition from or to them is missing, and the real crystal can absorb light below these onsets.", "The onsets rest on HSE06's gap, which is too narrow in such halides, and leave out excitons, which lower a real edge and so take back part of that error. In our tests on five, that gap lay from 1.5 eV under the measured edge of absorption to 0.3 above it.", "The remaining notes are on the crystal's structure and ground state.", "Er is calculated as trivalent, with its 4f electrons held in the core, so their moment and levels are left out. Its PAW file is pslibrary's, regenerated with an added f projector that was set by agreement with VASP.", "The gap in r²SCAN+rVV10 is usually too narrow, but the 4f levels that are left out, above all Pr's and Tb's, can really lie inside a wide gap, and make the real one narrower still.", "With spin–orbit coupling a gap in r²SCAN+rVV10 is usually too narrow, so it needn't be nearer the real one than the gap without.", "The ground state's values with spin–orbit coupling are our DFT code's without it, plus the changes that VASP finds in r²SCAN, since our DFT code can't add it with our PAW files that hold 4f electrons in the core."], "caution": "Some of these results are doubtful; see the notes after them.", "values": {"refractive_index_at_long_wavelengths": 1.81, "electronic_permittivity": 3.26, "refractive_index_at_589_nm": 1.85, "refractive_index_at_589_nm_by_polarisation": {"across c": 1.88, "along c": 1.81}, "birefringence_at_long_wavelengths": 0.061, "birefringence_at_589_nm": 0.07, "abbe_number": 23, "onset_of_direct_absorption_at_1_per_μm_eV": 4.8, "onset_above_band_gap_eV": 0.07, "onset_of_direct_absorption_at_10_per_μm_eV": 4.89, "direct_absorption_at_589_nm_per_μm": 0, "efficiency_of_an_ideal_solar_cell_0.5_μm_thick_by_direct_absorption_percent": 0.0}, "structure": {"cell": {"a": 7.134, "c": 6.335}, "sites": [["K", "1a", 0, 0, 0], ["Er", "1d", "1/3", "2/3", 0.5], ["Sn", "1f", "2/3", "1/3", 0.5], ["Cl", "6l", 0.0232, 0.3762, 0.2648]], "relaxed_in": "r²SCAN+rVV10", "starting_structure": "a calculated one from the Alexandria database"}, "ground_state": {"method": "r²SCAN+rVV10", "program": "our DFT code", "energy_above_hull_meV_per_atom": 38, "magnetic_order_without_4f_moments": "none"}, "notes_on_the_results": {"notes": ["Every transition is moved up by 0.61 eV, which makes the least direct gap 4.80 eV, as in HSE06. The band gap in HSE06 is 4.73 eV, and without phonons nothing is absorbed between the two.", "The transition across r²SCAN+rVV10's least direct gap, at A, is allowed: its Kane energy 2|p|²/m is 1.29 eV, as a mean over polarisations (0.00 across c and 3.9 along c).", "Some polarisation reaches 1 per μm at 4.80 eV, and at 4.88 eV all of them do, a spread of 0.08 eV. By axis, it is first reached at 4.88 eV across c and 4.80 eV along c.", "Up to 12 eV, the mean ε₂, smoothed by 0.1 eV, has peaks of 7.7 at 5.3 eV, 6.1 at 7.5 eV and 3.2 at 11.0 eV.", "Spin–orbit coupling, which is left out, narrows the least direct gap by an estimated 0.17 eV, and may move the onsets by as much.", "The remaining notes are on the crystal's structure and ground state.", "The ground state's band edges weren't searched for again with spin–orbit coupling, so its gap with that may be too wide."]}, "run_times": {"this_property": ["Our DFT code, HSE06 single point with band energies (9 atoms, 3×3×3 k-mesh, bands at 5 k-points): 66 s on 16 vCPUs (Intel Xeon).", "Our DFT code, r²SCAN+rVV10 single point with independent-particle optics (9 atoms, 80 k-points, 92 bands, k·p interpolation between the k-points): 61 s on 4 vCPUs (Intel Xeon).", "Our DFT code, r²SCAN+rVV10 single point with independent-particle optics (9 atoms, 80 k-points, 1 k-point for the optics, 29 empty bands): 43 s on 4 vCPUs (Intel Xeon).", "Together these used 25 vCPU-minutes."]}}